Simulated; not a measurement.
{"formula": "Ag2GeO3", "space_group": "P2_12_12_1", "property": "Seebeck coefficient against doping and temperature", "of": {"carriers": "holes"}, "method": {"name": "Boltzmann equation at a constant relaxation time, on HSE06's bands with spin–orbit coupling, as our own script fitted them to its levels and r²SCAN's", "program": "The DFT code and BoltzTraP2 26.3.1", "known_error": "In our tests on 16 doped crystals with gaps under 1 eV in r²SCAN, it missed 66 measured coefficients by 20 μV/K in the median, and nine in ten by under 70. Our checks add no k-points between the lines that a note describes, so a value can occasionally be off by several times what they show, above all where many bands cross near an edge, as in a supercell."}, "notes": ["Each mass is that of one parabolic band with as many holes and the same conductivity or Seebeck coefficient.", "The values without an axis are for grains of all orientations side by side.", "While one sign of carrier conducts, the coefficient depends on how the relaxation time changes with energy, and not on its length. The second set of values has scattering in proportion to the density of states, which in doped crystals missed measurements by more, nearly always falling short, and sometimes had the wrong sign.", "The highest power factor is sought among the dopings of 10¹⁷ to 10²¹ per cm³ that give the coefficient the carriers' own sign, and leave the Fermi level within 0.5 eV of the gap.", "Doping only moves the Fermi level in the static crystal's bands, which is crude at 10²¹ per cm³. Phonon drag and polarons are left out, and whether the crystal can be so doped or so heated isn't calculated.", "The remaining notes are on the crystal's structure and ground state.", "r²SCAN puts Cu's and Ag's filled d levels too high, so such a compound's gap is typically 0.8 to 1.5 eV too narrow, and can close."], "caution": "Some of these results are doubtful; see the notes after them.", "values": {"net_doping_per_cm3": [1e+18, 1e+19, 1e+20, 1e+21], "seebeck_coefficient_microvolt_per_K": {"300 K": [604, 406, 213, 54], "600 K": [690, 491, 295, 119], "900 K": [719, 550, 354, 169]}, "seebeck_coefficient_with_scattering_by_density_of_states_microvolt_per_K": {"300 K": [558, 360, 170, -5], "600 K": [634, 436, 238, 50], "900 K": [293, 483, 291, 100]}, "seebeck_coefficient_by_axis_microvolt_per_K": {"a": {"300 K": [600, 402, 209, 56], "600 K": [684, 486, 290, 112], "900 K": [714, 537, 340, 150]}, "b": {"300 K": [612, 414, 223, 58], "600 K": [708, 510, 314, 144], "900 K": [758, 586, 389, 211]}, "c": {"300 K": [603, 405, 210, 47], "600 K": [680, 482, 285, 104], "900 K": [680, 532, 336, 147]}}, "conductivity_over_relaxation_time_1e18_per_ohm_m_s": {"300 K": [0.016, 0.16, 1.5, 10], "600 K": [0.011, 0.11, 1.0, 7.5], "900 K": [0.0074, 0.072, 0.71, 5.7]}, "conductivity_over_relaxation_time_by_axis_1e18_per_ohm_m_s": {"a": {"300 K": [0.024, 0.24, 2.3, 14], "600 K": [0.016, 0.16, 1.5, 11], "900 K": [0.01, 0.1, 0.99, 7.8]}, "b": {"300 K": [0.011, 0.11, 1.1, 8.4], "600 K": [0.0084, 0.084, 0.82, 6.5], "900 K": [0.0066, 0.065, 0.64, 5.6]}, "c": {"300 K": [0.012, 0.12, 1.2, 7.2], "600 K": [0.008, 0.08, 0.77, 5.3], "900 K": [0.0052, 0.051, 0.49, 3.8]}}, "undoped_seebeck_coefficient_microvolt_per_K": {"600 K": -819, "900 K": -617}, "undoped_seebeck_coefficient_with_scattering_by_density_of_states_microvolt_per_K": {"600 K": -1088, "900 K": -733}, "undoped_seebeck_coefficient_by_axis_microvolt_per_K": {"a": {"600 K": -694, "900 K": -558}, "b": {"600 K": -804, "900 K": -588}, "c": {"600 K": -942, "900 K": -686}}, "undoped_conductivity_over_relaxation_time_1e18_per_ohm_m_s": {"600 K": 2.6e-05, "900 K": 0.0032}, "undoped_conductivity_over_relaxation_time_by_axis_1e18_per_ohm_m_s": {"a": {"600 K": 2.8e-05, "900 K": 0.0033}, "b": {"600 K": 2e-05, "900 K": 0.0025}, "c": {"600 K": 3.1e-05, "900 K": 0.0038}}, "undoped_carriers_of_each_sign_per_cm3": {"600 K": 330000000000000.0, "900 K": 4.2e+16}, "fermi_level_below_the_valence_band_top_eV": {"300 K": [-0.12, -0.06, 0.01, 0.12], "600 K": [-0.3, -0.18, -0.06, 0.09], "900 K": [-0.52, -0.34, -0.16, 0.04]}, "conductivity_mass_in_electron_masses": {"300 K": [1.8, 1.8, 1.9, 2.8], "600 K": [2.6, 2.6, 2.7, 3.7], "900 K": [3.9, 3.9, 4.0, 4.9]}, "seebeck_mass_in_electron_masses": {"300 K": [2.4, 2.3, 2.3, 1.8], "600 K": [2.3, 2.3, 2.3, 2.2], "900 K": [2.4, 2.4, 2.4, 2.4]}, "highest_power_factor_over_relaxation_time_1e10_W_per_m_K2_s": {"300 K": 7.3, "600 K": 12, "900 K": 16}, "doping_at_that_power_factor_per_cm3": {"300 K": 2e+20, "600 K": 4e+20, "900 K": 9e+20}, "seebeck_coefficient_at_that_power_factor_microvolt_per_K": {"300 K": 167, "600 K": 178, "900 K": 180}, "gap_of_these_bands_eV": 1.29}, "structure": {"cell": {"a": 4.655, "b": 6.985, "c": 10.569}, "sites": [["Ag", "4a", 0.0174, 0.1039, 0.2729], ["Ag", "4a", 0.0905, 0.1292, 0.6245], ["Ge", "4a", 0.019, 0.6319, 0.5646], ["O", "4a", 0.1516, 0.9154, 0.959], ["O", "4a", 0.1945, 0.6436, 0.7107], ["O", "4a", 0.2279, 0.3282, 0.9404]], "relaxed_in": "r²SCAN", "starting_structure": "a calculated one from the Materials Project"}, "ground_state": {"method": "r²SCAN", "program": "dft", "energy_above_hull_meV_per_atom": 15, "magnetic_order": "none"}, "notes_on_the_results": {"notes": ["The bands are r²SCAN's, corrected by a fit to HSE06's own levels at 38 k-points. Near the edges the fit misses a point that is left out of it by about 4 meV, on average.", "The bands have a gap of 1.29 eV, against a gap of 0.42 eV in r²SCAN with spin–orbit coupling.", "Within 0.3 eV of their top, the valence bands have maxima at a point near k = (0, 0.2, 0) (2 valleys), at a point near k = (0, 0.32, 0.5) (2 valleys, 0.14 eV lower), at a point near k = (0.05, 0.43, 0.08) (one valley, with one spin, 0.28 eV lower) and at the zone-boundary point k = (0, 0.5, 0) (one valley, with one spin, 0.29 eV lower). Here k is in the reciprocal axes of the conventional cell. Valleys with a barrier of under 15 meV between them count as one. Where the coupling parts the spins, a valley that is named for a point may lie beside it. Where two bands cross, the interpolation can make the crossing look like a valley.", "The sums count the calculated bands' states within 1.2 eV of the band edges, with BoltzTraP2's limit on the Fermi function's argument (fd._FD_XMAX) set to 60. For the second set, our script finds the mean squared velocity at each energy in bins of 0.005 meV, on up to eight randomly shifted k-meshes.", "BoltzTraP2 interpolated the bands from 302 k-points that symmetry leaves distinct, and misses further points near the edges by about 1 meV. The crystal's lattice planes lie up to 10.6 Å apart, so each k-point near a band edge was put on a line of 12 across the zone, at right angles to those planes. As a check, the sums were repeated with lines of half as many, and with a Fourier series that is smoother from one line to the next, each time with other random shifts. That changes the given tables of Seebeck coefficients and conductivities by 4% or less, with a coefficient's size taken as at least 86 μV/K and at most 500.", "The undoped crystal's own electrons and holes change the coefficient by 10 μV/K or more up to 10¹⁸ per cm³ at 900 K, and the second set's often at heavier doping and lower temperature too. Those values hang on the gap, and on giving electrons and holes the same relaxation time.", "The undoped values hang on the gap, and the coefficient above all on the assumption that electrons and holes have the same relaxation time. At 600 and 900 K they hold only for a perfect crystal, since a real one's defects can outnumber so few carriers. At 300 K so few carriers cross the gap that they aren't given."]}, "run_times": {"this_property": ["r²SCAN+SOC single point with band energies, 10 runs (24 atoms, 48 k-points): from 39 s (bands at 4 k-points) to 6.0 min (bands at 48 k-points) on 16 vCPUs, summing to 21 min.", "Gaussian-process model of a hybrid's correction to the bands, 3 runs: 1 to 2 s each on 4 vCPUs (Intel Xeon), summing to 5 s.", "HSE06+SOC single point with band energies, 5 runs (24 atoms, 18 k-points, bands at 6 k-points, light settings): 4.7 to 5.2 min each on 32 vCPUs (AMD EPYC), summing to 25 min.", "BoltzTraP2, band interpolation and Boltzmann transport, 3 runs (24 atoms, 20 bands): from 16 s (204 irreducible k-points) to 17 s (302 irreducible k-points) on 4 vCPUs (Intel Xeon), summing to 49 s.", "BoltzTraP2, band interpolation and search for valleys (24 atoms, 20 bands, 116 irreducible k-points): 3 s on 4 vCPUs (Intel Xeon).", "Together these used 19 vCPU-hours."]}}